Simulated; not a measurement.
{"formula": "LaSnSbO6", "space_group": "P312", "property": "Pockels effect", "method": {"name": "r²SCAN perturbation theory for χ⁽²⁾, the Raman tensors, the Born charges and the vibrations at Γ, in a clamped cell at 0 K and at low optical frequency", "program": "The DFT code, with our own scripts for combining those by Veithen, Gonze and Ghosez's formula", "known_error": "In our tests on ten bulk crystals with gaps over 1.5 eV in r²SCAN, a main entry was typically 16% from the measured one and 0.6 to 1.3 times it, but three or four times off against films of AlN and GaN, and other entries were rougher."}, "notes": ["r is in Voigt's notation, with x along a and z along c. Symmetry gives the entries that aren't listed, and all change sign in the inverted crystal.", "Each largest value is over all polarisations of the light and directions of the field. The field's sense, which isn't given, is the one that makes r positive, and its parts' signs follow that.", "A field E changes the refractive index n by −n³rE/2.", "A direction in square brackets is a lattice vector's.", "The values leave out spin–orbit coupling.", "The remaining notes are on the crystal's structure and ground state.", "The gap in r²SCAN is typically 20 to 30% too narrow, by our tests."], "structure": {"cell": {"a": 5.343, "c": 5.206}, "sites": [["La", "1a", 0, 0, 0], ["Sn", "1d", "1/3", "2/3", 0.5], ["Sb", "1f", "2/3", "1/3", 0.5], ["O", "6l", 0.3731, 0.0105, 0.2858]], "relaxed_in": "r²SCAN", "starting_structure": "a calculated one, made by putting other elements into a structure from the Materials Project or the Crystallography Open Database and relaxing it with the learned potential PET-OMat"}, "values": {"largest_r_pm_per_V": 0.56, "largest_n3r_pm_per_V": 4.09, "largest_n3r_over_the_permittivity_along_the_field_pm_per_V": 0.29, "of_the_largest_r": {"light_polarised": "at θ = 71° from z and φ = 60° from x", "field": "along [1 −1 0]", "electrons_part_pm_per_V": 0.06, "ions_part_pm_per_V": 0.5, "clamped_permittivity_along_the_field": 14.1, "vibrations_that_give_most": [{"frequency_cm-1": 123, "part_pm_per_V": 0.42, "kinetic_energy": "70% on La and 10% on O"}, {"frequency_cm-1": 448, "part_pm_per_V": 0.19, "kinetic_energy": "95% on O"}, {"frequency_cm-1": 306, "part_pm_per_V": -0.12, "kinetic_energy": "48% on Sb, 30% on O and 22% on Sn"}]}, "r_pm_per_V": {"r22": 0.49, "r41": -0.2}, "electrons_parts_pm_per_V": {"r22": 0.07, "r41": 0.0}, "ions_parts_pm_per_V": {"r22": 0.42, "r41": -0.2}, "refractive_indices_for_light_polarised": {"across c": 1.946, "along c": 1.869}}, "ground_state": {"method": "r²SCAN", "program": "dft", "energy_above_hull_meV_per_atom": 0, "magnetic_order": "none"}, "notes_on_the_results": {"notes": ["The electrons' response keeps r²SCAN's own gap, which is about 4.0 eV on its k-mesh, though a mesh can miss the band edges. The cell is clamped, as above its acoustic resonances, so the part that a piezoelectric strain adds is left out.", "The product n³r is largest for about the same light and field as r.", "The ratio of n³r to the clamped permittivity along the field is largest for about the same light and field as r."]}, "run_times": {"this_property": ["r²SCAN DFPT Raman tensors and χ⁽²⁾ with their ground state (9 atoms, 3×3×3 k-mesh, 4×4×4 k-mesh for the density and further k-points of its own for the field's response): 6 s on one H100 GPU.", "r²SCAN DFPT Γ-point phonons, permittivity and Born charges with their ground state (9 atoms, 81 k-points, further k-points of its own for the field's response): 61 s on 4 vCPUs (Intel Xeon Platinum 8488C).", "Together these used 4.1 vCPU-minutes and 6 s of an H100."]}}